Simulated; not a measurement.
{"formula": "Hf2SnC", "space_group": "P6_3/mmc", "property": "relaxed structure and ground state", "method": {"name": "vdW-DF3-opt2", "program": "VASP 6.6.1", "in_general": "The crystal is relaxed with density functional theory in VASP, a plane-wave PAW code, using vdW-DF3-opt2, a nonlocal van der Waals functional, with spin. DFT starts from a learned potential's guess (PET-MAD or PET-OMat) where that lies near the starting structure, and from the starting structure too where the guess goes far. A few collinear magnetic orders are tried wherever a moment survives, and the relaxation keeps the starting symmetry unless such an order lowers it. All this is at 0 K, for perfectly ordered crystals, without zero-point energy, spin–orbit coupling or a Hubbard U. VASP gives the energies, forces and stresses, and our own optimiser moves the atoms and the cell, with the stress corrected for the finite cutoff."}, "values": {"volume_Å3_per_atom": 17.2, "density_g_per_cm3": 11.77, "formation_energy_eV_per_atom": -0.816, "band_gap_eV": 0.0, "magnetic_order": "none"}, "structure": {"cell": {"a": 3.328, "c": 14.348}, "sites": [["Hf", "4f", "1/3", "2/3", 0.5852], ["Sn", "2c", "1/3", "2/3", 0.25], ["C", "2a", 0, 0, 0]], "relaxed_in": "vdW-DF3-opt2", "starting_structure": "a calculated one from the Materials Project", "before_relaxation": {"space_group": "P6_3/mmc", "cell": {"a": 3.327, "c": 14.416}, "sites": [["Hf", "4f", "1/3", "2/3", 0.5844], ["Sn", "2c", "1/3", "2/3", 0.25], ["C", "2a", 0, 0, 0]]}}, "notes_on_the_results": {"notes": ["Relaxed Hf₂SnC: space group P6_3/mmc, 8 atoms in the primitive cell, 17.20 Å³ per atom, 11.77 g/cm³", "Neighbours: Hf has 3 C at 2.28 Å, 3 Sn at 3.05 Å and 9 Hf (3 at 3.11 and 6 at 3.33 Å). Sn has 6 Hf at 3.05 Å and 6 Sn at 3.33 Å [anticuboctahedron]. C has 6 Hf at 2.28 Å [CHf₆ octahedron, angles 86 to 94°].", "Formation energy: −0.816 eV per atom, from hcp Hf (space group P6_3/mmc), white Sn (space group I4_1/amd; vdW-DF3-opt2 puts this form 13 meV per atom lower than grey Sn) and graphite (space group P6_3/mmc).", "Magnetism: no moments. No lower state came from starting with parallel spins.", "Band gap (vdW-DF3-opt2): none, so it is a metal. The density of states at the Fermi level, averaged over about 0.1 eV, is 0.37 per eV per atom."]}, "run_times": {"this_calculation": ["VASP, vdW-DF3-opt2 single point, 4 runs (8 atoms): from 37 s (300 k-points, light settings) to 70 s (300 k-points, spin-polarised, light settings) on 16 vCPUs (AMD EPYC), summing to 3.7 min.", "The learned potential PET-OMat, finite-difference Hessian to precondition DFT's relaxation, 2 runs (8 atoms): 9 to 14 s each on 4 vCPUs (AMD EPYC).", "VASP, vdW-DF3-opt2 relaxation, 2 runs (8 atoms): 2.3 min (162 k-points, 3 steps) and 4.0 min (432 k-points, 4 steps) on 16 vCPUs (AMD EPYC).", "VASP, vdW-DF3-opt2 single point with band energies (8 atoms, 432 k-points, bands at 96 k-points): 2.0 min on 16 vCPUs (AMD EPYC).", "Together these used 3.2 vCPU-hours."]}}